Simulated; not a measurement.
{"formula": "HfSn2", "space_group": "P6_222", "property": "relaxed structure and formation energy", "method": {"name": "r²SCAN", "program": "dft", "known_error": "On alloys and other crystals with few anions or none in our tests, it missed measured formation enthalpies by 0.05 eV per atom and volumes by 1.5% on average. Its competing phases and elements may have used one too. Put on one zero, their energies agreed within 0.13 meV per atom in nine of ten, but about one magnetic run in fifty ended in another state."}, "notes": ["A learned potential took the relaxation's first steps, and DFT finished it. No distortion of lower symmetry was looked for, except any that an order of spins or orbitals brings, so the crystal may be unstable against one.", "The values with spin–orbit coupling rest on a further run, with no atom moved. All the others leave it out.", "The hull is built from a list of measured and predicted phases of these elements, in the same method. Most of those were relaxed by a learned potential and then loosely by DFT, which in a few left the potential's cell as it was.", "In our tests the cohesive energies of 22 transition metals missed by 0.4 eV per atom on average, and a compound carries its elements' errors in proportion.", "The states at the Fermi level are averaged over about 0.1 eV.", "The formation energy is relative to hcp Hf and grey Sn.", "r²SCAN puts grey tin, the reference for Sn, about 0.1 eV per atom too far below white tin, the metal (against the real difference in Mehl et al., arXiv:2010.07168). So a metal's formation energy can be about 0.1 eV too high for each Sn atom, as our fit to measured intermetallics also finds, with a wide scatter. That changes its energy above the hull only where elemental Sn is a competing phase."], "structure": {"cell": {"a": 5.505, "c": 7.637}, "sites": [["Hf", "3c", 0.5, 0, 0], ["Sn", "6i", 0.1673, 0.3346, 0]], "relaxed_in": "r²SCAN", "before_relaxation": {"source": "a calculated one from the Materials Project", "space_group": "P6_222", "cell": {"a": 5.499, "c": 7.643}, "sites": [["Hf", "3c", 0.5, 0, 0], ["Sn", "6i", 0.1675, 0.335, 0]]}}, "values": {"formation_energy_eV_per_atom": -0.264, "energy_above_hull_meV_per_atom": 0, "cohesive_energy_eV_per_atom": 4.56, "band_gap_eV": 0.0, "states_at_fermi_level_per_eV_per_atom": 0.38, "unenhanced_sommerfeld_coefficient_mJ_per_K2_per_mol_of_atoms": 0.9, "density_g_per_cm3": 10.34, "volume_Å3_per_atom": 22.27, "magnetic_order": "none", "formation_energy_with_spin_orbit_eV_per_atom": -0.262, "band_gap_with_spin_orbit_eV": 0.0, "states_at_fermi_level_with_spin_orbit_per_eV_per_atom": 0.39, "dimensions_of_bonding": 3, "is_polar": false, "nearest_neighbours_Å": {"Hf–Sn": 3.0}, "neighbours": {"Hf": "10 Sn (4 at 3.00, 2 at 3.17 and 4 at 3.18 Å) and 4 Hf at 3.75 Å", "Sn": "5 Hf (2 at 3.00, 1 at 3.17 and 2 at 3.18 Å) and 5 Sn (2 at 3.00, 2 at 3.17 and 1 at 3.19 Å)"}, "lowest_mixture_of_other_formulas": [{"formula": "Hf5Sn4", "space_group": "P6_3/mcm", "share_of_atoms": 0.6, "formation_energy_eV_per_atom": -0.436, "structure_is_from": "the Materials Project"}, {"formula": "Sn", "share_of_atoms": 0.4}], "energy_above_that_mixture_meV_per_atom": -2}, "notes_on_the_results": {"notes": ["Another structure of this formula, one built by analogy with a form of ZrSn₂, in space group Fddd, lies 5 meV per atom above the crystal, which counts as a tie, and has nearly the same volume.", "The relaxed crystal is itself among the listed phases, one from the Materials Project, and the Materials Project or the COD lists a sample in its space group.", "No lower state came from starting with parallel spins."]}, "run_times": {"relaxation_and_ground_state": ["r²SCAN single point, 5 runs (9 atoms): from 11 s (245 k-points, light settings) to 30 s (245 k-points, spin-polarised, light settings) on 4 vCPUs (AMD EPYC), summing to 1.7 min.", "r²SCAN relaxation (9 atoms, 245 k-points, 5 steps): 37 s on 4 vCPUs (AMD EPYC).", "r²SCAN relaxation (9 atoms, 567 k-points, 4 steps): 12 s on 16 vCPUs (AMD EPYC).", "r²SCAN single point with band energies (9 atoms, 245 k-points, bands at 109 k-points): 12 s on 16 vCPUs (AMD EPYC).", "r²SCAN single point with density of states (9 atoms, 108 k-points, 864-point k-mesh for the density of states): 41 s on 4 vCPUs (AMD EPYC).", "r²SCAN+SOC single point with density of states (9 atoms, 108 k-points, 864-point k-mesh for the density of states): 33 s on 16 vCPUs (AMD EPYC).", "Together these used 27 vCPU-minutes."]}}